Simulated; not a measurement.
{"material": "amorphous Si₁₉In₁₄As₇Se₆₀", "family": "selector and phase-change alloys", "design": {"base": "Se", "second": "Si", "second_percent": 19, "third": "As", "third_percent": 7, "fourth": "In", "fourth_percent": 14}, "nominal_atomic_percent": {"As": 7.0, "In": 14.0, "Se": 60.0, "Si": 19.0}, "method": "One cell of this glass, which learned potentials quenched from the melt and DFT then relaxed. One cell's values scatter about the glass's. The melts were cooled under a load, which was chosen to bring six trial glasses near their measured densities. So fast a quench leaves more disorder than a real glass has, and the composition may really crystallise or unmix. VASP then calculated the cells in r²SCAN+rVV10 at one k-point, without spin. A cell counts as relaxed if no force is over 0.15 eV/Å. A learned potential proposes how the ions follow a strain or a field, and directions in which it slides are pinned. That can leave one cell's modulus a fifth too high. The moduli are Voigt's averages, an upper bound. Neighbours are counted within 0.4 Å of the sum of their covalent radii but not across four-membered rings, and their means are over the atoms. The mean bond length averages each kind of bond's median. The formation energy is from the elements' crystals and molecules, whose runs had their own cutoff and k-meshes, with no correction. The electrons' responses are plain r²SCAN's. The spectrum is of independent electrons on a finer mesh, with the empty bands raised by HSE06's shift. Tauc's line is fitted where α is 100,000 to 400,000 per cm. The index is at 1550 nm, from that spectrum alone. The index leaves out the defects' absorption, below the Tauc gap or under 0.25 eV in r²SCAN. A nearly gapless cell's index can be a fifth from the others'.", "check_against_measurements": {"summary": "Against measurements on chalcogenide films and glasses, this method's mean error, and its root-mean-square error in a change, were: density 3% low and 4% (32 cases, and 1 with no value); Young's modulus 14% low and 20% (32 cases); index 7% high and 11% (18 cases); dielectric constant κ 4% high and 24% (8 cases, and 2 with no value); Tauc gap 22% low and 29% (27 cases). Over amorphous materials of all sorts, they were 1% high and 2% for 50 bond lengths, and 1% high and 13% for 53 coordination numbers. Between like materials the Tauc gap did no better than predicting no change. There were too few cases to judge dielectric constant κ. No formation energy or thermal conductivity was compared.", "properties": {"density": {"bar": "met", "least_change_taken_as_resolved": "10%"}, "Young's modulus": {"bar": "missed, with an error in a change of 20%, against a bar of 13% and 44% for predicting no change", "least_change_taken_as_resolved": "22%"}, "refractive index": {"bar": "missed, with an error in a change of 11%, against a bar of 3.5% and 22% for predicting no change", "least_change_taken_as_resolved": "13%"}, "mean bond length": {"bar": "missed, with an error in a change of 2.7% among films, against a bar of 2% and 22% for predicting no change", "least_change_taken_as_resolved": "4%"}, "mean coordination number": {"bar": "missed, with an error in a change of 13% (15% among films), against a bar of 10% and 69% for predicting no change", "least_change_taken_as_resolved": "17%"}}, "failed": {"Tauc gap, between like materials": "an error in a change of 29%, against a bar of 9% and 24% for predicting no change"}}, "atoms_in_the_cell": {"As": 7, "In": 13, "Se": 59, "Si": 19}, "density_g_per_cm3": 3.975, "youngs_modulus_gpa": 19.009, "mean_coordination": 2.796, "mean_bond_length_angstrom": 2.419, "formation_energy_ev_per_atom": -0.4, "static_dielectric_constant": 9.48, "refractive_index": 2.369, "tauc_gap_ev": 1.878, "bulk_modulus_gpa": 14.888, "shear_modulus_gpa": 7.384, "electronic_dielectric_constant": 5.605, "hse06_gap_between_levels_at_gamma_ev": 1.707, "failures": [], "structure_from_the_learned_potential": {"cubic_cell_side_angstrom": 14.303, "positions_angstrom": {"As": [[5.509, 5.218, 13.973], [0.762, 0.446, 8.865], [12.037, 0.892, 4.21], [3.707, 3.621, 0.152], [4.171, 13.415, 10.267], [5.648, 0.185, 6.722], [6.435, 2.002, 3.896]], "In": [[1.933, 4.642, 12.741], [4.631, 1.11, 0.194], [13.485, 6.097, 6.176], [4.098, 10.779, 7.195], [6.777, 1.523, 11.223], [5.082, 10.41, 13.918], [4.884, 6.074, 7.518], [11.038, 2.756, 5.759], [11.319, 9.811, 1.204], [0.506, 7.227, 9.428], [5.864, 12.912, 2.814], [11.48, 5.792, 3.085], [11.583, 5.36, 9.829]], "Se": [[5.233, 6.809, 3.312], [9.251, 5.032, 8.399], [2.912, 13.733, 13.665], [6.512, 8.41, 0.342], [13.533, 2.611, 3.182], [4.05, 11.148, 2.0], [2.69, 7.616, 0.782], [6.902, 7.37, 6.5], [6.491, 11.917, 12.406], [4.445, 0.749, 2.849], [10.991, 5.368, 5.615], [13.855, 4.691, 0.09], [1.973, 11.115, 8.576], [11.122, 8.407, 3.549], [10.353, 13.21, 6.552], [4.309, 6.126, 12.025], [8.431, 2.229, 6.133], [12.114, 7.819, 10.601], [7.099, 13.065, 5.311], [11.309, 13.938, 10.128], [6.753, 3.678, 2.177], [5.667, 4.081, 8.909], [11.994, 12.133, 2.059], [7.462, 7.291, 10.296], [0.895, 11.004, 0.29], [4.218, 1.446, 10.883], [0.21, 8.443, 6.987], [9.554, 9.419, 13.745], [7.977, 12.132, 1.652], [11.226, 3.741, 11.777], [2.904, 3.963, 2.345], [0.662, 2.959, 11.288], [0.475, 13.282, 10.815], [3.255, 7.799, 8.863], [13.908, 4.898, 8.503], [7.203, 0.958, 13.914], [13.299, 8.176, 0.71], [6.364, 11.054, 8.345], [7.931, 14.182, 9.632], [3.541, 13.402, 6.27], [12.624, 1.417, 13.997], [0.267, 9.975, 3.873], [1.151, 13.358, 2.895], [7.888, 3.812, 11.742], [9.85, 0.479, 3.142], [9.904, 13.184, 13.125], [0.851, 7.099, 12.103], [11.713, 2.359, 8.195], [9.294, 10.538, 10.383], [3.589, 9.121, 5.325], [2.673, 5.628, 6.054], [10.548, 4.101, 1.438], [3.334, 9.874, 12.053], [12.567, 11.038, 12.243], [13.768, 13.739, 7.121], [14.157, 6.213, 3.568], [12.609, 10.836, 8.522], [10.017, 8.64, 7.461], [5.062, 3.48, 5.214]], "Si": [[13.381, 8.305, 2.934], [2.589, 13.273, 8.497], [9.01, 0.253, 5.252], [10.281, 11.043, 12.384], [7.437, 5.011, 9.934], [11.752, 0.143, 7.953], [7.767, 12.992, 13.868], [6.054, 13.26, 8.798], [2.339, 12.504, 1.146], [8.376, 7.219, 8.19], [4.937, 4.581, 3.239], [14.154, 11.572, 2.247], [12.8, 12.259, 10.334], [11.008, 9.438, 9.371], [2.91, 7.848, 12.819], [4.891, 7.05, 1.069], [13.211, 3.22, 12.677], [12.586, 3.098, 1.215], [2.438, 7.778, 6.704]]}}, "structure_relaxed_by_dft": {"cubic_cell_side_angstrom": 14.441, "positions_angstrom": {"As": [[5.622, 5.299, 14.215], [0.788, 0.248, 9.005], [12.144, 0.897, 4.253], [3.799, 3.685, 0.188], [4.202, 13.48, 10.302], [5.738, 0.242, 6.813], [6.511, 1.977, 4.035]], "In": [[1.865, 4.496, 12.962], [4.712, 1.156, 0.324], [13.601, 6.295, 6.312], [4.315, 10.282, 7.669], [6.754, 1.547, 11.279], [5.049, 10.452, 14.061], [5.073, 6.132, 7.454], [11.172, 2.8, 5.853], [11.426, 9.883, 1.155], [0.272, 8.504, 9.74], [5.894, 13.017, 2.872], [11.661, 5.846, 3.122], [11.761, 5.5, 9.903]], "Se": [[5.312, 6.781, 3.393], [9.374, 5.02, 8.507], [2.909, 14.057, 13.789], [6.55, 8.611, 0.636], [13.552, 2.664, 3.19], [4.011, 11.354, 1.963], [2.771, 7.656, 0.851], [7.142, 7.368, 6.442], [6.429, 12.052, 12.575], [4.499, 0.753, 2.957], [11.125, 5.438, 5.654], [13.917, 4.693, 0.07], [2.051, 11.219, 8.45], [11.289, 8.5, 3.526], [10.549, 13.374, 6.572], [4.543, 6.151, 12.25], [8.569, 2.213, 6.234], [11.73, 7.845, 11.094], [7.203, 13.19, 5.371], [11.449, 14.049, 10.2], [6.832, 3.628, 2.29], [5.737, 4.112, 8.92], [12.123, 12.249, 1.928], [7.46, 7.316, 10.257], [0.937, 11.188, 0.142], [4.217, 1.41, 10.786], [0.382, 8.602, 6.666], [9.552, 9.571, 13.9], [8.045, 12.392, 1.662], [11.324, 3.773, 11.79], [2.963, 3.976, 2.393], [0.608, 2.787, 11.491], [0.483, 13.166, 10.92], [3.537, 7.908, 8.766], [14.033, 5.346, 8.664], [7.233, 1.003, 13.995], [13.468, 8.309, 0.651], [6.589, 11.208, 8.381], [7.963, 14.292, 9.755], [3.522, 13.949, 6.327], [12.548, 1.457, 14.14], [0.314, 10.138, 3.744], [1.084, 13.518, 2.796], [7.853, 3.851, 11.852], [9.969, 0.462, 3.196], [9.869, 13.345, 13.201], [1.039, 6.841, 12.167], [12.029, 2.359, 8.245], [9.299, 10.728, 10.505], [3.785, 9.265, 5.346], [2.806, 5.654, 6.08], [10.605, 4.218, 1.461], [3.35, 9.779, 12.198], [12.559, 11.185, 12.438], [13.912, 13.672, 7.277], [14.285, 6.304, 3.579], [12.643, 10.771, 8.748], [10.164, 8.673, 7.653], [5.121, 3.486, 5.309]], "Si": [[13.556, 8.411, 2.893], [2.716, 13.357, 8.438], [9.114, 0.232, 5.321], [10.268, 11.187, 12.519], [7.498, 5.016, 9.985], [11.935, 0.141, 8.03], [7.746, 13.159, 13.991], [6.096, 13.375, 8.865], [2.327, 12.722, 1.054], [8.51, 7.199, 8.218], [4.997, 4.556, 3.309], [14.291, 11.692, 2.107], [12.876, 12.309, 10.476], [10.979, 9.423, 9.669], [2.944, 7.723, 13.003], [4.957, 7.133, 1.17], [13.246, 3.207, 12.776], [12.601, 3.147, 1.206], [2.548, 7.843, 6.612]]}}, "run_times": ["melt and quench on a learned NEP in LAMMPS, and an anneal on PET-MAD-S 1.6, 6 runs (98 to 102 atoms): 1,033 to 1,262 s each on 4 vCPUs (AMD EPYC).", "r²SCAN+rVV10 relaxation in VASP, 6 runs (98 to 102 atoms): 367 to 1,072 s each on 16 vCPUs (AMD EPYC, Intel Xeon).", "r²SCAN response to a field in VASP, 4 runs (98 to 102 atoms): 942 to 2,856 s each on 16 vCPUs (AMD EPYC, Intel Xeon).", "r²SCAN+rVV10 force constants in VASP, 4 runs (98 to 102 atoms): 541 to 968 s each on 16 vCPUs (AMD EPYC).", "r²SCAN+rVV10 elastic constants in VASP, 6 runs (98 to 102 atoms): 629 to 1,277 s each on 16 vCPUs (AMD EPYC, Intel Xeon).", "HSE06 levels in VASP, 4 runs (98 to 102 atoms): 155 to 253 s each on 16 vCPUs (AMD EPYC, Intel Xeon).", "r²SCAN optical spectrum in VASP, 4 runs (98 to 102 atoms): 356 to 568 s each on 16 vCPUs (AMD EPYC, Intel Xeon)."]}